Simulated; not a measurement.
{"formula": "Y2O3", "space_group": "Ia-3", "property": "point defect", "of": {"defect": "interstitial Mg"}, "method": {"name": "HSE06 supercell at one k-point, with the atoms relaxed from where r²SCAN left them after a search in PBEsol, and corrected for its size, with r²SCAN's changes of energy in a larger supercell of 160 atoms", "program": "VASP 6.6.1, with our DFT code for the band gap and the permittivities, and pydefect 0.10.1 for the correction", "known_error": "This sort of defect wasn't checked systematically, but donors' levels deeper than 0.1 eV were 0.3 eV from measured ones on average, and anion vacancies' 0.5 eV; those tests had no larger supercell and no relaxation in the hybrid. This method failed a later check on impurities of many sorts, though it would have passed without the cases in Ge. It missed 11 of 52 measured levels, and we allowed at most a fifth. With each missed one put at a band edge, it was off by 17% of the gap on average, and a guess of mid-gap by 24%. That leaves out 54 more, which it hadn't settled or hadn't been run for. Of the 33 in hosts other than Ge it missed 2, and was off by 9%, against that guess's 24%."}, "notes": ["Charges from +2 to 0 were calculated, in a supercell of 80 atoms whose images lie 10.6 Å apart. There, at one mean-value k-point, away from Γ, VASP relaxed eleven defect structures with PBEsol, and then, with r²SCAN, the best at each charge that the defect held. A relaxation stops, often at its first step in the second functional, once it is predicted to gain under 4 meV more in the first or 8 meV in the second, and that gain is counted. One that runs out of steps may have up to 50 meV left. The size correction (after Kumagai and Oba) uses a static permittivity of 12.8.", "Each charge's spin was chosen at a k-point that splits degenerate levels, and in PBEsol unless another came close there, so a higher one may be the true one. Only its likeliest places were calculated, so a lower one may have been missed. Only the nearest neighbours are listed, so longer bonds may be left out.", "The remaining notes are on the crystal's structure and ground state.", "The gap in r²SCAN is typically 20 to 30% too narrow, by our tests."], "caution": "Some of these results are doubtful; see the notes after them.", "values": {"host_band_gap_eV": 5.65, "stable_charges": [2, 1, 0], "further_charges_may_be_stable": true, "transition_levels": [{"charges": "+2/+1", "above_valence_band_eV": 4.74, "below_conduction_band_eV": 0.91}, {"charges": "+1/0", "above_valence_band_eV": 5.2, "below_conduction_band_eV": 0.46}], "capture_of_a_carrier": {"charge_before": 1, "captures": "hole", "zero_phonon_line_eV": 4.74, "relaxation_energy_eV": 1.24, "mean_phonon_energy_meV": 50, "huang_rhys_factor": 24.7, "classical_barrier_to_nonradiative_capture_eV": 2.47, "emission_peak_if_radiative_eV": 3.5, "emission_width_at_300_K_eV": 0.68}}, "structure": {"cell": {"a": 10.61}, "sites": [["Y", "8a", 0, 0, 0], ["Y", "24d", 0.2826, 0, 0.25], ["O", "48e", 0.0983, 0.1408, 0.6299]], "relaxed_in": "r²SCAN", "starting_structure": "a measured one from the Crystallography Open Database"}, "ground_state": {"method": "r²SCAN", "program": "our DFT code", "energy_above_hull_meV_per_atom": 0, "magnetic_order": "none"}, "notes_on_the_results": {"notes": ["VASP then relaxed the perfect cell and four of the defect's structures in HSE06, on the same lattice. The perfect cell's atoms moved by up to 0.01 Å, which gained 0.01 eV, and the defect's structures were given the same moves beforehand. The valence-band top is the perfect cell's highest level, moved by r²SCAN's step from its k-point to the true top, and the gap of 5.7 eV is HSE06's by our DFT code.", "With r²SCAN, VASP also relaxed the states that are stable or nearly so in a larger supercell, of 160 atoms whose images lie 15.0 Å apart, and corrected them likewise. That changed their energies by 0.00 eV at +2, +0.01 eV at +1 and 0.00 eV at 0. HSE06 wasn't run in that cell, and its energies at those charges are given the same changes.", "As the Fermi level rises through the gap, the defect's charge goes from +2 to +1, then 0. (+2/+1) lies 4.74 eV above the valence-band top and 0.91 eV below the conduction-band bottom. (+1/0) lies 5.20 eV above the valence-band top and 0.46 eV below the conduction-band bottom. No negative state was found to be stable in the gap.", "Counting from the valence-band top, the study from r²SCAN's energies, in the same gap, has (+2/+1) at 4.55 eV; (+1/0) unsettled at 5.25 eV. That study's energy at a charge of +1 isn't plain r²SCAN's, whose self-interaction tends to spread a carrier. The trapped electron's energy is taken from its orbital, as calculated in the same structure without that carrier. Not all of that study's levels are settled.", "At a charge of +2, it has 4 O at 1.91 to 2.02 Å. At a charge of +1, with one unpaired electron and 67% of the atoms' spin on three Y, it has 4 O at 1.89 to 2.02 Å. At a charge of 0, with two unpaired electrons and 78% of the atoms' spin on eight Y, it has 6 O at 2.05 to 2.21 Å.", "The defect's own relaxation in HSE06 gained 0.01 eV at +2, 0.03 eV at +1 and 0.01 eV at 0. With self-interaction taken out, the study in r²SCAN traps an electron 1.10 eV from the conduction-band bottom, at a charge of +1. Methods can differ by half an eV or more on such a carrier, even on one structure.", "At a charge of +1 the defect can capture a hole from the valence-band top, which frees 4.74 eV. The atoms then move, by 2.9 amu^½ Å in mass-weighted distance, and give 1.24 eV to phonons, so the emission peaks at 3.50 eV. Of that relaxation, 0.28 eV is the correction for the cell's size, mostly for the ions' polarisation beyond it. The motion and its forces are only those within the cell. By the forces that set off that motion, the phonons' mean energy is 50 meV, and so the Huang–Rhys factor is 25. That makes the band 0.59 eV wide at half its height in the cold, and 0.68 eV at 300 K. The two states' parabolas cross 2.5 eV up, which is the classical barrier to capture without light. Any error in HSE06's gap passes into these energies. Stiff modes rule the phonons' mean energy, so the Huang–Rhys factor is a lower bound. In our one test, HSE06 put the emission of C in GaN 0.6 eV too low.", "No run was made at a negative charge, since the search stops where PBEsol shows no level of the defect's own for more electrons, so such a state isn't ruled out.", "In r²SCAN another spin lay about as low at a charge of 0. The hybrid wasn't run with that spin, so such a charge may be more stable than it seems here.", "HSE06 often makes so wide a gap too narrow, by a few tenths of an eV or, in the widest, by over 2 eV, so levels may lie further from one edge or both than is given, and one just inside the true gap may be missed.", "This defect has settled charges or levels only in HSE06, so no other functional confirms them. The defect wasn't calculated in DD-RSH-CAM.", "Across a series of dopants between the atoms in this crystal, r²SCAN and HSE06 agree on the trend of the levels that both give as values. Among 8 dopants, 32 pairs of those levels have the same charges and lie at least 5% of the gap apart in some functional, and both put 32 of these pairs in the same order. That leaves out any level that one of them doesn't settle, on which they may agree less. On whether a dopant can turn positive, negative, both or neither anywhere in the gap, they agree for 6 of the 7 whose stable charges both give. DD-RSH-CAM has too few of those levels to be compared.", "The remaining notes are on the crystal's structure and ground state.", "Only estimates put some other structures of this formula higher, so one may still be lower. They rest partly on a stored DFT result in ABINIT's r²SCAN, shifted by a fit to the scale of our DFT code's r²SCAN, and partly on structures that a learned potential relaxed, and DFT didn't."]}, "run_times": {"this_property": ["Our DFT code, r²SCAN single point (40 atoms, 3×3×3 k-mesh): 11 s on 4 vCPUs (Intel Xeon 6975P-C).", "Our DFT code, HSE06 single point with band energies (40 atoms, 2×2×2 k-mesh, bands at 2 k-points): 1.7 min on 16 vCPUs (AMD EPYC).", "Our DFT code, r²SCAN single point with band energies (40 atoms, 32 k-points, bands at 4 k-points): 79 s on 4 vCPUs (AMD EPYC 7R43).", "Our DFT code, r²SCAN DFPT Γ-point phonons, permittivity and Born charges with their ground state (40 atoms, 3×3×3 k-mesh, further k-points of its own for the field's response): 6 s on one H100 GPU.", "pydefect, finite-size charge corrections, 22 runs: 2 to 4 s each on 4 vCPUs (AMD EPYC), summing to 52 s.", "Its runs, timed or not, include those on the perfect crystal, and the semilocal search for the defect's structures."]}}